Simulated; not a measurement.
{"formula": "CsLiPuO3", "space_group": "P2_1/m", "property": "relaxed structure and formation energy", "method": {"name": "r²SCAN+U (U = 1 eV on Pu)", "program": "dft", "known_error": "On 18 oxides and halides of Np and Pu in our tests, each left out of the fit of its elements' energies, it missed measured formation enthalpies by 0.04 eV per atom on average, but, partly against estimated enthalpies, it put some halides 0.05 to 0.27 too low."}, "notes": ["A learned potential took the relaxation's first steps, and DFT finished it. No distortion of lower symmetry was looked for, except any that an order of spins or orbitals brings, so the crystal may be unstable against one.", "The values with spin–orbit coupling rest on a further run, with no atom moved and the spins started along c. All the others leave it out.", "The hull is built from a list of measured and predicted phases of these elements, in the same method. Most of those were relaxed by a learned potential and then loosely by DFT, which in a few left the potential's cell as it was.", "The energies of the metals with a U, and of O₂, F₂ and Cl₂, each have a shift that is fitted to measured formation enthalpies.", "The density takes Pu's mass number as 244.", "A label such as O1 counts that element's sites, in the structure's order.", "The formation energy is relative to bcc Cs, bcc Li, Pu's fitted energy and O₂'s fitted energy.", "Our list of phases has no other structure of this formula, so none was compared.", "The moments on plutonium are the spins alone, without the orbital moment, which opposes the spin and is usually as large or larger. The real moments on plutonium, and their order, may be quite different, or they may vanish.", "Plutonium has no stable isotope, so this crystal is radioactive.", "The formation energy isn't corrected for spin–orbit coupling.", "In our tests on NpO₂ and PuO₂, the gap in r²SCAN+U was 0.9 to 1.4 eV too narrow (against the measured gaps in McCleskey et al., J. Appl. Phys. 113, 013515, 2013).", "r²SCAN+U can choose the wrong magnetic order, or give one to a crystal that really has none."], "caution": "Some of these results are doubtful; see the notes after them.", "values": {"formation_energy_eV_per_atom": -2.659, "energy_above_hull_meV_per_atom": 4, "band_gap_eV": 1.42, "gap_is_direct": false, "least_direct_gap_eV": 1.57, "density_g_per_cm3": 6.62, "volume_Å3_per_atom": 18.06, "magnetic_order": "ferromagnetic", "kind_of_order_is_decided_in_this_method": false, "net_moment_μB_per_formula_unit": 4.0, "band_gap_with_spin_orbit_eV": 1.4, "dimensions_of_bonding": 3, "is_polar": false, "nearest_neighbours_Å": {"Li–O": 1.91, "Pu–O": 2.12, "Cs–O": 3.16}, "neighbours": {"Cs": "7 O at 3.16 to 3.30 Å and 1 Li at 3.28 Å [1 more O at 3.78 Å]", "Li": "4 O (1 at 1.91, 1 at 1.96 and 2 at 2.01 Å) [LiO₄, with angles of 97, 105 and 128°]", "Pu": "6 O at 2.12 to 2.35 Å [PuO₆ octahedron, uneven bonds, angles 77 to 106°]", "O1": "1 Li at 1.96 Å, 2 Pu at 2.25 Å and 3 Cs (1 at 3.16 and 2 at 3.30 Å)", "O2": "3 Pu (1 at 2.28 and 2 at 2.35 Å) and 2 Cs at 3.22 Å", "O3": "3 Li (1 at 1.91 and 2 at 2.01 Å), 1 Pu at 2.12 Å and 2 Cs at 3.18 Å"}, "shortest_distances_of_other_pairs_Å": {"Li–Li": 2.38, "Li–Pu": 2.9, "Pu–Pu": 3.58, "Cs–Cs": 3.6}, "lowest_mixture_of_other_formulas": [{"formula": "Cs2Li2PuO4", "space_group": "C2/m", "share_of_atoms": 0.75, "formation_energy_eV_per_atom": -2.346, "structure_is_from": "Alexandria"}, {"formula": "PuO2", "space_group": "Fm-3m", "share_of_atoms": 0.25, "formation_energy_eV_per_atom": -3.613, "structure_is_from": "the Materials Project"}], "energy_above_that_mixture_meV_per_atom": 4}, "structure": {"cell": {"a": 7.971, "b": 3.599, "c": 8.073, "beta": 110.6}, "sites": [["Cs", "2e", 0.2174, 0.25, 0.2635], ["Li", "2e", 0.0708, 0.25, 0.5953], ["Pu", "2e", 0.6814, 0.25, 0.1558], ["O", "2e", 0.1531, 0.25, 0.8539], ["O", "2e", 0.5134, 0.25, 0.8618], ["O", "2e", 0.8307, 0.25, 0.4316]], "relaxed_in": "r²SCAN+U (U = 1 eV on Pu)", "before_relaxation": {"source": "a calculated one from the Alexandria database", "space_group": "P2_1/m", "cell": {"a": 8.057, "b": 3.583, "c": 8.133, "beta": 111.13}, "sites": [["Cs", "2e", 0.2198, 0.25, 0.2643], ["Li", "2e", 0.0723, 0.25, 0.5959], ["Pu", "2e", 0.6791, 0.25, 0.1532], ["O", "2e", 0.1564, 0.25, 0.8566], ["O", "2e", 0.5127, 0.25, 0.8623], ["O", "2e", 0.8273, 0.25, 0.4298]]}}, "notes_on_the_results": {"notes": ["Through its 4 O, Li shares edges with 2 Li and 2 Pu, and corners with 2 Li (Li–O–Li 128°) and 1 Pu. Through its 6 O, Pu shares edges with 2 Li and 4 Pu, and a corner with 1 Li. That count leaves out Cs.", "The relaxed crystal is itself among the listed phases, one from Alexandria.", "The magnetic order is undecided, since the lowest states are too close to rank with confidence.", "Occupations of the f shells' natural orbitals, out of 1 for each spin, with U = 1 eV on Pu: Pu, majority 0.99 × 2, 0.98 × 2, 0.21, 0.15 × 2 and minority 0.14, 0.10, 0.09, 0.05, 0.04, 0.03, 0.00. These 5f orbitals are found without spin–orbit coupling, which would mix them, so the real states are combinations of them.", "The electrons with a U may settle in several states, and this is the lowest that a search found in this cell.", "The band gap is indirect, from the zone-boundary point k = (0, 0, 0.5) to a point near k = (0.5, 0.26, −0.5). Both edges of the gap belong to the majority spin. The least direct gap within one spin lies at Γ. Here k is in the reciprocal axes of the conventional cell."]}, "run_times": {"relaxation_and_ground_state": ["The learned potential PET-OMat, first guess at the structure, which DFT may not use (12 atoms): 7 s on 4 vCPUs (AMD EPYC).", "r²SCAN+U single point, 11 runs (spin-polarised): from 29 s (12 atoms, 24 k-points, light settings) to 79 s (12 atoms, 40 k-points) on 4 vCPUs (Intel Xeon), summing to 7.9 min.", "r²SCAN+U single point, 8 runs (spin-polarised): from 10 s (24 atoms, 24 k-points, light settings) to 76 s (48 atoms, 18 k-points, light settings) on 16 vCPUs (Intel Xeon), summing to 3.6 min.", "r²SCAN+U search for the lowest filling of the orbitals, 2 runs (12 atoms, 12 k-points, spin-polarised, light settings): 17 to 45 s each on 4 vCPUs (Intel Xeon).", "r²SCAN+U relaxation (12 atoms, 40 k-points, spin-polarised, 7 steps): 49 s on 16 vCPUs (Intel Xeon).", "r²SCAN+U single point with band energies, 2 runs (12 atoms, 168 k-points, spin-polarised): 34 s (bands at 98 k-points) and 64 s (bands at 38 k-points) on 16 vCPUs (Intel Xeon).", "r²SCAN+U single point with band energies (12 atoms, 32 k-points, bands at 20 k-points, spin-polarised): 73 s on 4 vCPUs (Intel Xeon).", "r²SCAN+U+SOC single point with band energies (12 atoms, 32 k-points, bands at 20 k-points): 2.1 min on 16 vCPUs (Intel Xeon).", "Together these used 2.9 vCPU-hours."]}}